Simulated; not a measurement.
{"formula": "Zn2InF8", "space_group": "P-1", "property": "orbital make-up of the electronic states", "method": {"name": "r²SCAN+rVV10, with Löwdin's projections of the states", "program": "our DFT code", "known_error": "In our tests on 61 crystals, our DFT code and VASP agreed within 0.05 eV on a centre and 1 point on a share nine times in ten, but another choice of orbitals often changes a share by 10 to 60% of itself, and typically moves a centre by 0.1 eV, or by 0.3 for an early metal's d and 0.7 for a metal's p."}, "notes": ["Our DFT code projects the states on free atoms' orbitals, made orthogonal by Löwdin's method, and our own script averages over energy, so counts and shares are approximate.", "A shell's centre is the mean energy of the middle 80% of its filled states, over all its element's atoms, and its marks are the means around their 10% and 90% points. Its count includes its share of the bonds, so a formally empty shell has one too.", "What a shell has below the lowest energy that is counted, as in the 2s bands of N, O and F, is left out, so its count can be short.", "In our tests against measurement (in arXiv:1505.05245 and arXiv:2007.11150), r²SCAN put the d states of Zn and Cd 1.6 to 3.2 eV too high.", "Energies are from the valence-band top, and states are counted down to −12 eV, or −17 for Zn 3d and In 5s. A shell may have gaps between its marks, so its centre is a mean and needn't be a level. Weight in a distant band can pull a mark far out, and the centre too.", "The shares of the highest filled and the lowest empty state are means over any states that are degenerate with them. Those within 0.3 eV can differ, since a flatter band nearby can outweigh that state.", "The rest of the states lies in shells that aren't named, such as most elements' outer s, or in no orbital, as between the atoms. Most metals' empty p shells aren't projected on, so their neighbours' counts and shares take in part of that weight.", "These states are calculated without spin–orbit coupling, which would split In 5p.", "The remaining notes are on the crystal's structure and ground state.", "By the formula's charges, its anions' p bands have holes, which r²SCAN+rVV10 tends to spread too far. A real crystal would probably trap those, on single anions or between two, and so have a wider gap.", "r²SCAN+rVV10 can choose the wrong magnetic order, or give one to a crystal that really has none."], "caution": "The crystal's structure or ground state is in some doubt; see the notes after the results.", "values": {"filled_shells": {"Zn 3d": {"electrons_per_atom": 9.8, "centre_eV": -3.9, "lower_mark_eV": -5.2, "upper_mark_eV": -1.3}, "In 5s": {"electrons_per_atom": 0.4, "centre_eV": -4.85, "lower_mark_eV": -5.7, "upper_mark_eV": -3.1}, "In 5p": {"electrons_per_atom": 0.5, "centre_eV": -3.09, "lower_mark_eV": -4.7, "upper_mark_eV": -1.8}, "F 2p": {"electrons_per_atom": 5.7, "centre_eV": -2.14, "lower_mark_eV": -4.7, "upper_mark_eV": -0.7}}, "shares_within_0.3_eV_of_the_valence_band_top_percent": {"F 2p": 71, "Zn 3d": 27, "the rest": 1}, "shares_within_0.3_eV_of_the_conduction_band_bottom_percent": {"F 2p": 68, "Zn 3d": 30, "the rest": 1}, "shares_of_the_highest_filled_state_percent": {"F 2p": 70, "Zn 3d": 28, "the rest": 1}, "shares_of_the_lowest_empty_state_percent": {"F 2p": 67, "Zn 3d": 31, "In 5p": 1, "the rest": 1}, "other_spins_edge_below_the_valence_band_top_eV": 0.34, "other_spins_edge_above_the_conduction_band_bottom_eV": 4.73, "top_and_bottom_have_opposite_spins": false}, "structure": {"cell": {"a": 3.216, "b": 4.769, "c": 9.613, "alpha": 97.69, "beta": 92.36, "gamma": 107.57}, "sites": [["Zn", "2i", 0.3043, 0.5431, 0.3584], ["In", "1a", 0, 0, 0], ["F", "2i", 0.1245, 0.2577, 0.1956], ["F", "2i", 0.0868, 0.2502, 0.6846], ["F", "2i", 0.3769, 0.7057, 0.5574], ["F", "2i", 0.3974, 0.757, 0.0605]], "relaxed_in": "r²SCAN+rVV10", "starting_structure": "a calculated one from the Alexandria database"}, "ground_state": {"method": "r²SCAN+rVV10", "program": "our DFT code", "energy_above_hull_meV_per_atom": 111, "magnetic_order": "ferromagnetic", "kind_of_order_is_decided_in_this_method": false}, "notes_on_the_results": {"notes": ["The remaining notes are on the crystal's structure and ground state.", "The crystal's relaxation moved far from the starting structure.", "The magnetic order is undecided, since the lowest states are too close to rank with confidence.", "The gap depends on the order: in r²SCAN+rVV10 and on the same k-points, another state, with opposed spins and no net moment, has a gap that is 0.07 eV wider."]}, "run_times": {"this_property": ["Our DFT code, r²SCAN+rVV10 single point with density of states (11 atoms, 210 k-points, 1,404-point k-mesh for the density of states, spin-polarised): 72 s on 16 vCPUs (AMD EPYC)."]}}